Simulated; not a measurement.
{"formula": "La2RhAu3Zn4", "space_group": "P-4m2", "property": "optical response and colour of a metal", "method": {"name": "r²SCAN", "program": "dft", "known_error": "In our tests on 21 metals, its reflectance near 633 nm missed the measured one by 4 percentage points in the median, but by 19 to 28 in copper, TiN and AuAl₂, and in an earlier test by 38 in VN."}, "notes": ["The spectrum is that of independent particles, without local fields or spin–orbit coupling. The free electrons' damping isn't calculated, but taken as 0.1 eV. The transitions between bands are smeared by 0.1 eV, and their lifetimes, which would smooth peaks and dips, are left out.", "A reflectance is a flat surface's at normal incidence, and the colour is that of its mirror reflection in daylight. They and ε are means over polarisations. The film is free-standing and has that mean ε, and the sunlight is AM1.5G. The sphere is far smaller than the wavelength, and a value for a range is a mean over photon energy. The dip is the lowest clear local minimum from 390 to 750 nm, and its place is only rough.", "r²SCAN puts the filled d bands of Au too high, so any transitions from them begin too low, in a true metal by some tenths of an eV. r²SCAN misplaces the f levels of La, so the transitions from or to them are unreliable.", "The lowest plasmon is taken as the first energy at which ε₁ rises through zero with an ε₂ under 2, or under 5 if that zero is sharp. The strongest peak of energy loss can lie far higher. Over 8 eV ε₁ often grazes zero, so the plasmon can be many eV wide, and another zero could have counted. Its energy hasn't been tested against measurement."], "structure": {"cell": {"a": 4.279, "c": 10.925}, "sites": [["La", "2g", 0, 0.5, 0.2407], ["Rh", "1a", 0, 0, 0], ["Au", "1b", 0.5, 0.5, 0], ["Au", "2g", 0, 0.5, 0.6387], ["Zn", "1c", 0.5, 0.5, 0.5], ["Zn", "1d", 0, 0, 0.5], ["Zn", "2g", 0, 0.5, 0.874]], "relaxed_in": "r²SCAN", "starting_structure": "a calculated one from the Alexandria database"}, "values": {"unscreened_plasma_energy_of_free_electrons_eV": 4.14, "least_unscreened_plasma_energy_over_polarisations_eV": 3.75, "polarisation_of_plasmon_and_onset": "across c", "lowest_plasmon_eV": 11.29, "interband_onset_eV": null, "reflectance_percent": {"450 nm": 60, "550 nm": 53, "633 nm": 58, "650 nm": 60}, "permittivity_at_633_nm": {"ε1": -5.9, "ε2": 13}, "dip_in_reflectance": {"wavelength_nm": 510, "reflectance_percent": 53}, "interband_ε2": {"0.5 eV": 109, "0.75 eV": 69, "1 eV": 42, "1.25 eV": 25, "1.5 eV": 16, "2 eV": 13, "3 eV": 7.7, "5 eV": 6.5}, "plasmonic_quality_−ε1/ε2_at_633_nm": 0.46, "colour_CIELAB": {"L*": 79, "a*": 4, "b*": -4, "C*": 6}, "sunlight_absorbed_by_an_opaque_piece_percent": 34, "daylight_through_a_10_nm_film_percent": 31, "width_of_hyperbolic_range_eV": 0.0, "absorption_of_a_small_sphere_in_water_um2_per_um3": {"400 to 700 nm": 22, "700 to 1350 nm": 5.0}, "mean_interband_ε2_from_800_to_2500_nm": 48}, "ground_state": {"method": "r²SCAN", "program": "dft", "energy_above_hull_meV_per_atom": 50, "magnetic_order": "none"}, "notes_on_the_results": {"notes": ["The free electrons' plasma energy is 4.14 eV (4.3 across c and 3.7 along c). The plasmon is given for light polarised across c, where the crystal conducts best. That polarisation's ε₁ first rises through zero at 5.08 eV, but with an ε₂ of 5.3 that is too damped to count as a plasmon. The lowest zero that is sharp, or has little loss, is the plasmon at 11.29 eV.", "Up to 8 eV, the mean ε₂ of the transitions between bands has a local peak of 4.8 at 6.8 eV. For light polarised across c, the ε₂ of the transitions between bands is already over 1 at 0.3 eV, the lowest energy that is looked at, so no onset is given. A clear window, in which it stays under 1 just above the plasmon, is looked for only where the plasmon lies under 5 eV.", "At 633 nm, depending on the polarisation, it reflects 60% across c and 53% along c, a contrast of 6 points by the unrounded values.", "The absorption of a small sphere of it in water has no strong, clear peak between 0.5 and 5 eV, but rises to 66 μm² per μm³ by 5 eV. The sphere's plasmon needs ε₁ near −3.5 and a small ε₂.", "From 4.50 eV to 5.01 eV, ε₁ is negative for one polarisation and positive for another, and that is the widest of several such stretches. But to count as hyperbolic it has to be larger in size than ε₂ in both, and no such range is 0.05 eV wide. Within that stretch it comes nearest at 4.60 eV, where ε is −1.0 + 5.6i across c and 1.2 + 6.0i along c."]}, "run_times": {"this_property": ["r²SCAN single point with independent-particle optics (10 atoms, 294 k-points, 147-point k-mesh for the optics, 162 bands, k·p interpolation between the k-points): 1.9 min on 4 vCPUs (AMD EPYC)."]}}